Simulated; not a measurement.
{"formula": "La2Co2O3Se2", "space_group": "I4/mmm", "property": "a calculation that gave no result", "of": {"calculation": "the electrons' response", "settings": {"functional": "hse06"}}, "method": {"name": "the electrons' response in HSE06, for the crystal as relaxed in r²SCAN", "program": "dft"}, "notes": ["The remaining notes are on the crystal's structure and ground state.", "r²SCAN can choose the wrong magnetic order, or give one to a crystal that really has none.", "r²SCAN puts the magnetic metals Cr, Fe and Co too low in energy beside many of their compounds, so this crystal's energy above the hull may be too high."], "caution": "The crystal's structure or ground state is in some doubt; see the notes after the results.", "structure": {"cell": {"a": 4.062, "c": 18.537}, "sites": [["La", "4e", 0, 0, 0.1834], ["Co", "4c", 0, 0.5, 0], ["O", "2a", 0, 0, 0], ["O", "4d", 0, 0.5, 0.25], ["Se", "4e", 0, 0, 0.4063]], "relaxed_in": "r²SCAN", "starting_structure": "a measured one from the Crystallography Open Database"}, "ground_state": {"method": "r²SCAN", "program": "dft", "energy_above_hull_meV_per_atom": 33, "magnetic_order": "antiferromagnetic"}, "notes_on_the_results": {"notes": ["The hybrid's run starts from a semilocal one with whole bands filled, and that did not reach self-consistency, as can happen where it has no gap.", "The remaining notes are on the crystal's structure and ground state.", "In its magnetic order, a distortion shifts atoms by up to 0.02 Å, which is averaged out in the structure that is given.", "Without a U, the gap in r²SCAN of a compound with moments on an open d shell can be several times too narrow."]}, "run_times": {"this_calculation": ["HSE06 single point (36 atoms, 18 k-points, spin-polarised): 1.9 min on 16 vCPUs (AMD EPYC).", "HSE06 DFPT permittivity and Born charges with their ground state, stopped by an error (36 atoms, 18 k-points, spin-polarised): 4.0 h on 32 vCPUs (AMD EPYC).", "HSE06 DFPT permittivity and Born charges with their ground state, with its SCF unconverged (36 atoms, 18 k-points, spin-polarised): 7.6 min on 32 vCPUs (AMD EPYC).", "Together these used 133 vCPU-hours."]}}